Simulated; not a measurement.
{"title": "Electromigration barriers: the Si vacancy on TiSi2(111)", "crystal": {"formula": "TiSi2", "structure": "C54", "space group": "Fddd (70)", "r²SCAN conventional cell's edges in Å, and its angles": [4.779, 8.228, 8.522, 90.0, 90.0, 90.0]}, "face": "An ideal cut, bare and relaxed, with no search for a reconstruction or segregation. It has Si outermost. Of this plane's 6 ideal cuts it's the lowest in r²SCAN, at the exact composition. Of the 5 densest lattice planes that were compared, this has the lowest r²SCAN surface energy, as the mean of a cut's two sides. Those cuts are all between whole layers. A face with only part of its top layer wasn't among them, and can be lower.", "method": "Plane-wave PAW DFT, in a periodic slab of 90 atoms, 8.4 Å thick, with its lowest layers held, about 15 Å of vacuum and a dipole correction, at the perfect crystal's lattice at 0 K, with no spin–orbit coupling or zero-point energy. The learned potential PET-MAD proposed the starting structures, and gives none of the values. Structures and vibrations are r²SCAN's, without spin, with 0.25 eV of Gaussian smearing and k-points about 0.22 Å⁻¹ apart. Energies are single points on an interpolated mesh that is twice as fine, extrapolated from 0.15 eV of smearing to none, each with a search for lower electronic and magnetic states at 0.27 Å⁻¹. PBEsol and RPBE take those structures, scaled to their own volumes of the crystal. The smooth cutoff's middle is 360 eV in r²SCAN and 360 eV in the others.", "lab_check": "This method missed its lab check. The main method differed from 11 measured barriers of a metal's own adatom, on faces of Al, Cu, Ir, Rh and W, by 22% on average (9 too high), and gave no value for 1 more. Our limit for passing is 20%. Vacancies, formation energies and compounds' faces are unchecked.", "our_tests": "In r²SCAN, on pure metals, larger slabs moved 47 defects' easiest barriers on average by 5% of their mean size (0.29 eV at most, and 8 by over 10%), their formation energies by 10% (0.22 eV, and 22), and 39 activation energies by 4% (0.28 eV, and 7). Denser k-points moved barriers and activation energies by under 1% on average, and δD's prefactor by up to twofold. Compounds' faces weren't tested so. A search can miss a lower form or route. ", "about": "As this defect travels it carries 1 Si atom the other way. A migration barrier is the highest saddle of the lowest route found on which the defect advances without end, over the lowest form that has the same atoms, which needn't lie on that route. How much it carries depends on its number too, so the activation energy adds its formation energy, with atoms taken from or given to the bulk. That is an effective energy at 300 °C, with the chemical potentials that the bulk's single defects set at the exact composition. δD is its number per area in equilibrium, with its vibrations' entropy, times its diffusion coefficient and an atom's volume, on a terrace with no steps or thermal expansion. Neither δD nor the activation energy is given where it forms for under 0.15 eV in this slab, since a face with so cheap a defect wouldn't stay as it was cut. Rates are from classical harmonic transition-state theory, with the forms in equilibrium with each other, and are poor for barriers under about 0.15 eV. All methods use r²SCAN's vibrations of all the free atoms, in which any mode under 1.0 THz counts as that, but for a saddle's unstable one. Diffusion is that of a walk on the listed hops. A hop with no prefactor of its own takes that of r²SCAN's limiting one, and a form with no vibrations of its own takes the entropy of r²SCAN's lowest. The walk's count of parallel paths can be threefold off. The temperatures stand for a working chip, an accelerated test and the hottest step in making its wiring, at zero pressure. The current's force isn't calculated here. Lengths are in Å, volumes in Å³, charges in e and moments in μB. Bader charges are rough, and are left out where the program found their basins unstable.", "search": {"about": "The potential tried hops of near atoms of either element into an empty site, and of two in a chain where one alone fell back. The defect had to stay within about 5 Å across, with at most three further misplaced atoms or empty sites, and no deeper than 1.6 Å. It sought no saddle over 7 eV. r²SCAN screened the likely hops by single points, and refined the lowest routes by climbing-image elastic bands.", "on the potential": {"forms": 9, "elastic bands": 24}, "in r²SCAN": {"single points": 5, "relaxations": 1, "elastic bands": 1}}, "supercell": [[7.1574, 9.4709, 0.0], [-7.1147, 9.4709, 0.0], [0.0, 0.0, 24.0]], "top layers of the clean face, in r²SCAN": {"Si": {"mean Bader charge": -0.64}, "Ti": {"mean Bader charge": 1.26}}, "forms, with energies over each method's lowest": [{"form": 1, "energy, eV": {"r²SCAN": 0.0, "PBEsol": 0.0, "RPBE": 0.0}, "in r²SCAN": {"parts": [{"part": "Si vacancy", "site's depth under the top": 0.0, "neighbours": {"Si": "1 at 2.04, 1 at 2.38", "Ti": "1 at 2.56, 1 at 2.68, 1 at 2.98"}, "neighbours in the perfect cell": {"Si": "1 at 2.36, 1 at 2.39", "Ti": "1 at 2.53, 1 at 2.65, 1 at 2.89"}, "neighbours' mean Bader charges": {"Si": -0.83, "Ti": 1.26}}], "structure": {"elements, in order": "Si24Ti12Si35Ti18", "positions": [[0.0654, 4.9144, 6.8254], [-2.3133, 6.8314, 7.7549], [-1.1799, 9.0639, 8.0337], [-0.0013, 6.2455, 8.9632], [1.2654, 9.6498, 6.8254], [-1.1133, 11.5668, 7.7549], [0.0201, 13.7993, 8.0337], [1.1987, 10.9809, 8.9632], [2.4654, 14.3853, 6.8254], [0.0867, 16.3023, 7.7549], [-5.9373, 9.0639, 8.0337], [2.3987, 15.7164, 8.9632], [-3.492, 9.6498, 6.8254], [1.244, 2.0959, 7.7549], [2.3774, 4.3284, 8.0337], [-3.5587, 10.9809, 8.9632], [-2.292, 14.3853, 6.8254], [2.444, 6.8314, 7.7549], [3.5774, 9.0639, 8.0337], [-2.3587, 15.7164, 8.9632], [6.0227, 9.6498, 6.8254], [3.644, 11.5668, 7.7549], [-2.3799, 4.3284, 8.0337], [5.956, 10.9809, 8.9632], [0.0427, 7.4399, 6.5], [1.2214, 8.4554, 9.2886], [1.2427, 12.1753, 6.5], [2.4214, 13.1908, 9.2886], [-4.7147, 7.4399, 6.5], [-3.536, 8.4554, 9.2886], [-3.5147, 12.1753, 6.5], [-2.336, 13.1908, 9.2886], [4.8, 7.4399, 6.5], [5.9787, 8.4554, 9.2886], [-1.1573, 2.7044, 6.5], [0.0214, 3.7199, 9.2886], [-1.1443, 7.8554, 10.5598], [0.0546, 5.0314, 11.4845], [1.1705, 7.2498, 11.7769], [-1.1476, 9.1391, 12.8398], [1.0904, 6.183, 14.2937], [0.0523, 12.5748, 10.4758], [1.2397, 9.7834, 11.5082], [2.3712, 12.0094, 11.7584], [0.022, 13.948, 12.5099], [2.3035, 10.9029, 14.2219], [0.0957, 13.7055, 14.8552], [1.2641, 17.3104, 10.4797], [2.4453, 14.5278, 11.4942], [-3.5828, 7.2811, 11.7736], [-5.9624, 9.1893, 12.5252], [-3.5786, 6.1734, 14.2512], [-5.8959, 8.9693, 14.8772], [-4.6961, 12.5693, 10.4736], [-3.5122, 9.782, 11.5089], [-2.3937, 12.015, 11.7452], [2.3749, 4.4442, 12.5055], [-2.3474, 10.8551, 14.0625], [2.4411, 4.2921, 14.8479], [3.614, 7.8404, 10.464], [-2.3106, 14.53, 11.4979], [-1.1874, 16.7553, 11.7558], [3.557, 9.1755, 12.5084], [-1.1942, 15.62, 14.2007], [3.6253, 9.0087, 14.8551], [4.8113, 12.5771, 10.4538], [5.9964, 9.7909, 11.4986], [-0.0306, 2.5347, 11.7559], [-2.4009, 4.4138, 12.5031], [-0.0597, 1.4101, 14.2145], [-2.2954, 4.2712, 14.8486], [-2.3744, 5.656, 10.2124], [-1.1854, 6.5896, 13.1019], [1.2237, 8.6193, 13.8901], [-1.1694, 10.3713, 10.2269], [0.0206, 11.4566, 13.0939], [2.4126, 13.3694, 13.9054], [0.0171, 15.1248, 10.1973], [1.2374, 16.1533, 13.155], [-3.5989, 8.6254, 13.9194], [-5.9363, 10.3815, 10.2053], [-4.7574, 11.4133, 13.1382], [-2.3443, 13.3485, 13.915], [2.3841, 5.6446, 10.2056], [3.5635, 6.6699, 13.1579], [5.942, 8.6181, 13.9103], [3.5752, 10.3835, 10.2037], [4.7625, 11.3946, 13.1571], [0.0133, 3.8719, 13.9004]]}}}], "hops, with energies likewise": [{"hop": 1, "from form": 1, "to form": 1, "moves": ["Si goes 4.85 Å, from Si's site to Si's site"], "saddle, eV": {"r²SCAN": 1.32, "PBEsol": 1.31, "RPBE": 1.18}, "r²SCAN Vineyard prefactor from form 1, THz": 14.0}], "directions": {"along [-110]": {"note": "In r²SCAN the lowest routes run no nearer than 76° to this direction, and count by their component. To go straight that way takes a higher hop.", "the hops in one period of r²SCAN's route, each in some orientation and sense": [1], "limiting hop": {"r²SCAN": 1, "PBEsol": 1, "RPBE": 1}, "migration barrier, eV": {"r²SCAN": 1.32, "PBEsol": 1.31, "RPBE": 1.18, "spread": "0.14 eV, or 11% of their mean size"}, "activation energy, with its formation, eV": {"r²SCAN": 1.84, "PBEsol": 1.86, "RPBE": 1.67, "spread": "0.19 eV, or 11% of their mean size"}, "rates": {"r²SCAN unstable mode, i THz": 2.1, "r²SCAN Vineyard prefactor from form 1, in the fixed cell, THz": 14.0, "log10 of the passages over one such saddle each way, per second, over the number of defects in the lowest form": {"100 °C": {"r²SCAN": -4.7, "PBEsol": -4.6, "RPBE": -2.7, "spread": 2.0}, "300 °C": {"r²SCAN": 1.5, "PBEsol": 1.6, "RPBE": 2.8, "spread": 1.3}, "400 °C": {"r²SCAN": 3.3, "PBEsol": 3.3, "RPBE": 4.3, "spread": 1.0}}}, "log10 of the defect's own diffusion coefficient at 300 °C, in cm²/s": {"r²SCAN": -14.3, "PBEsol": -14.3, "RPBE": -13.0}, "log10 of δD, in cm³/s": {"100 °C": {"r²SCAN": -36.3, "PBEsol": -36.3, "RPBE": -33.8, "spread": 2.5}, "300 °C": {"r²SCAN": -27.6, "PBEsol": -27.6, "RPBE": -26.0, "spread": 1.6}, "400 °C": {"r²SCAN": -25.2, "PBEsol": -25.2, "RPBE": -23.8, "spread": 1.4}}, "limiting saddle, in r²SCAN": {"moving atoms": [{"element": "Si", "off the straight line": 1.13, "neighbours": {"Si": "1 at 2.31, 1 at 3.05", "Ti": "1 at 2.52, 1 at 2.80"}, "Bader charge": -0.38}], "structure": {"elements, in order": "Si24Ti12Si35Ti18", "positions": [[0.0654, 4.9144, 6.8254], [-2.3133, 6.8314, 7.7549], [-1.1799, 9.0639, 8.0337], [-0.0013, 6.2455, 8.9632], [1.2654, 9.6498, 6.8254], [-1.1133, 11.5668, 7.7549], [0.0201, 13.7993, 8.0337], [1.1987, 10.9809, 8.9632], [2.4654, 14.3853, 6.8254], [0.0867, 16.3023, 7.7549], [-5.9373, 9.0639, 8.0337], [2.3987, 15.7164, 8.9632], [-3.492, 9.6498, 6.8254], [1.244, 2.0959, 7.7549], [2.3774, 4.3284, 8.0337], [-3.5587, 10.9809, 8.9632], [-2.292, 14.3853, 6.8254], [2.444, 6.8314, 7.7549], [3.5774, 9.0639, 8.0337], [-2.3587, 15.7164, 8.9632], [6.0227, 9.6498, 6.8254], [3.644, 11.5668, 7.7549], [-2.3799, 4.3284, 8.0337], [5.956, 10.9809, 8.9632], [0.0427, 7.4399, 6.5], [1.2214, 8.4554, 9.2886], [1.2427, 12.1753, 6.5], [2.4214, 13.1908, 9.2886], [-4.7147, 7.4399, 6.5], [-3.536, 8.4554, 9.2886], [-3.5147, 12.1753, 6.5], [-2.336, 13.1908, 9.2886], [4.8, 7.4399, 6.5], [5.9787, 8.4554, 9.2886], [-1.1573, 2.7044, 6.5], [0.0214, 3.7199, 9.2886], [-1.1479, 7.8648, 10.5004], [0.0609, 5.0159, 11.496], [1.1659, 7.2598, 11.7595], [-1.1525, 9.1995, 12.751], [1.2373, 6.1439, 14.2799], [0.0602, 12.5757, 10.4816], [1.2274, 9.7876, 11.5075], [2.3742, 12.0118, 11.7669], [0.0111, 13.9555, 12.5148], [2.3185, 10.8826, 14.2373], [0.0914, 13.6957, 14.8624], [1.2693, 17.3085, 10.4673], [2.448, 14.5195, 11.5148], [-3.6149, 7.303, 11.7264], [-5.9672, 9.1828, 12.4968], [-3.4982, 6.0968, 14.0199], [-5.8771, 9.0338, 14.8379], [-4.6975, 12.5704, 10.4746], [-3.512, 9.7901, 11.4961], [-2.3937, 12.0131, 11.7459], [2.3677, 4.4407, 12.514], [-2.3305, 10.8402, 14.0894], [2.4558, 4.1303, 14.8478], [3.611, 7.8377, 10.4491], [-2.307, 14.5232, 11.4944], [-1.1848, 16.7444, 11.749], [3.5226, 9.1427, 12.492], [-1.1922, 15.6083, 14.2002], [3.6225, 8.9925, 14.832], [4.8096, 12.5857, 10.541], [5.9996, 9.7702, 11.484], [-0.0316, 2.5162, 11.7983], [-2.3504, 4.3614, 12.7892], [-0.1322, 1.4412, 14.2782], [-0.7824, 6.1894, 15.395], [-2.3648, 5.6446, 10.2287], [-1.196, 6.6718, 12.9535], [1.1565, 8.5892, 13.9263], [-1.1756, 10.3825, 10.2132], [0.0315, 11.4706, 13.0911], [2.3855, 13.3499, 13.9218], [0.0259, 15.1207, 10.1989], [1.2161, 16.1724, 13.1576], [-3.5644, 8.6074, 13.9022], [-5.9363, 10.3852, 10.2104], [-4.7639, 11.3978, 13.1433], [-2.3369, 13.3378, 13.9047], [2.3857, 5.6414, 10.2048], [3.5825, 6.6621, 13.1495], [5.9485, 8.6057, 13.896], [3.5762, 10.3852, 10.215], [4.7471, 11.3106, 13.1004], [-0.0008, 3.9127, 13.9663]]}}}, "across [-110]": {"note": "In r²SCAN the lowest routes run no nearer than 14° to this direction, and count by their component. To go straight that way takes a higher hop.", "the hops in one period of r²SCAN's route, each in some orientation and sense": [1], "limiting hop": {"r²SCAN": 1, "PBEsol": 1, "RPBE": 1}, "energies and rates": "the same as along [-110]", "log10 of the defect's own diffusion coefficient at 300 °C, in cm²/s": {"r²SCAN": -13.1, "PBEsol": -13.1, "RPBE": -11.9}, "log10 of δD, in cm³/s": {"100 °C": {"r²SCAN": -35.1, "PBEsol": -35.2, "RPBE": -32.7, "spread": 2.5}, "300 °C": {"r²SCAN": -26.4, "PBEsol": -26.4, "RPBE": -24.8, "spread": 1.6}, "400 °C": {"r²SCAN": -24.0, "PBEsol": -24.0, "RPBE": -22.6, "spread": 1.4}}}}, "for reference, copper's vacancy on (111), calculated alike": {"migration barrier, eV": {"r²SCAN": 0.74, "PBEsol": 0.75, "RPBE": 0.63}, "activation energy, with its formation, eV": {"r²SCAN": 1.61, "PBEsol": 1.68, "RPBE": 1.35}}, "doubts": ["Some of these results are doubtful; see the notes after them."], "notes_on_the_results": {"doubts": ["We chose this cut among ideal ones. "]}, "run_times": ["r²SCAN relaxation of the crystal, and its stresses in each functional, in the DFT code (6 atoms): 114 s on 16 vCPUs (AMD EPYC).", "r²SCAN relaxation of the clean face in the DFT code (15 atoms): 16 s on 16 vCPUs (AMD EPYC).", "r²SCAN relaxation (90 atoms): 27 s on 16 vCPUs (AMD EPYC).", "r²SCAN single point, with a search for lower electronic states, in the DFT code (90 atoms): 370 s on 16 vCPUs (AMD EPYC).", "PBEsol single point, with a search for lower electronic states, in the DFT code, 3 runs (89 to 90 atoms): 13 to 16 s each on one H200.", "RPBE single point, with a search for lower electronic states, in the DFT code, 3 runs (89 to 90 atoms): 16 to 23 s each on one H200.", "r²SCAN vibrations in the DFT code, 3 runs (89 to 90 atoms): 56 to 264 s each on one H200.", "search for forms and paths on a learned potential (89 atoms): 447 s on 16 vCPUs (AMD EPYC).", "r²SCAN single points on proposed structures in the DFT code (89 atoms): 16 s on one H200.", "r²SCAN relaxation (89 atoms): 10 s on one H200.", "r²SCAN climbing-image elastic band in the DFT code (89 atoms): 27 s on one H200.", "r²SCAN single point, with a search for lower electronic states, in the DFT code, 2 runs (89 atoms): 19 to 22 s each on one H200."]}